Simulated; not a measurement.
{"material": "amorphous Ta₀.₉Al₀.₁O₂.₄ on GaN", "family": "amorphous insulators on GaN and silicon carbide", "design": {"channel": "GaN", "host": "Ta", "guest": "Al", "share": 0.1, "nitrogen": 0}, "what": "one cell of amorphous Ta₀.₉Al₀.₁O₂.₄", "formula": "Al3Ta27O72", "method": "Quenched from the melt with the learned potential PET-MAD, which also gave the vibrations, and relaxed with its cell in r²SCAN (our DFT code). The gap with vibrations is from one snapshot, so its difference from the gap at rest is noisy. A gap is at Γ. It passes over one filled level for every 20 anions, and up to as many empty ones that are spread over fewer than ten atoms. The optical permittivity is from r²SCAN in VASP.", "check_against_measurements": {"summary": "Barriers for holes were compared with 18 photoemission values from three groups, mostly of simple oxides on GaN. A change of insulator within one group's values was 0.63 eV off, against 1.03 eV for predicting no change, but among the metal oxides alone it was hardly better than predicting no change. Barriers for electrons failed the same check (1.6 eV off, no better than no change), and oxynitrides, the interface's own dipole and the other properties are unchecked.", "properties": {"barrier for holes": {"bar": "missed, with an error in a change of 0.63 eV, where 0.5 was allowed and predicting no change gives 1.03", "least_change_taken_as_resolved": "0.65 eV"}}, "failed": {"barrier for electrons": "an error in a change of 1.63 eV, against a bar of 0.50 and 1.60 for predicting no change"}}, "known_limit": "Against 12 measured cases on GaN and SiC, ten of this method's conduction edges were within about 0.8 eV, as often high as low. MgO's was about 3 eV too low, and that of an oxide of Al and Ti 1.5 eV too high. So a change in the barrier for electrons between insulators was no better than predicting none.", "caveats": ["By our own rule, a cell is partly crystallised if its cations' strongest Bragg peak is over half a perfect crystal's. Glassy ones have 0.15 to 0.4 of it, and some lie between.", "The hybrid's gaps of these glasses can miss those of real films by about 2 eV either way. Silica's is 9.9 eV against a measured 8.9 (Afanas'ev and Stesmans, 2000), and MgO's barriers on GaN are 2.3 eV for holes and 0.1 for electrons, against a measured 1.2 and 2.8 (Supardan and colleagues, 2019)."], "quench_ps": 13.8, "partly_crystallised": false, "density_g_cm3": 6.561, "optical_permittivity_zz": 3.594, "gap_ev": {"r2scan": 3.985, "hse06": 5.058, "dielectric_dependent_pbe0": 6.09, "dielectric_dependent_pbe0_with_vibrations": 6.039}, "cations": {"Al": {"anions_around": 4.0, "median_bond_angstrom": 1.761}, "Ta": {"anions_around": 5.444, "median_bond_angstrom": 1.931}}, "largest_force_left_ev_angstrom": 0.063, "structure_from_learned_potential": {"lattice_angstrom": [[11.613, 0.0, 0.0], [0.0, 11.613, 0.0], [0.0, 0.0, 11.613]], "sites_fractional": [["Al", 0.6033, 0.38, 0.8789], ["O", 0.5356, 0.3916, 0.0135], ["Ta", 0.0496, 0.9714, 0.7817], ["O", 0.3027, 0.5261, 0.0616], ["Ta", 0.3082, 0.6151, 0.2185], ["O", 0.9241, 0.5239, 0.4031], ["O", 0.2928, 0.6268, 0.3749], ["Ta", 0.2475, 0.6374, 0.5368], ["O", 0.1175, 0.829, 0.1569], ["O", 0.7939, 0.2321, 0.3341], ["O", 0.5884, 0.8025, 0.5276], ["Ta", 0.2764, 0.8087, 0.7979], ["O", 0.5474, 0.7924, 0.3031], ["O", 0.2278, 0.9483, 0.7016], ["O", 0.7092, 0.6355, 0.4017], ["Ta", 0.044, 0.7064, 0.0791], ["Ta", 0.4198, 0.8964, 0.2793], ["Ta", 0.2183, 0.2738, 0.2319], ["Al", 0.7708, 0.3135, 0.2095], ["Ta", 0.7427, 0.8814, 0.8112], ["O", 0.8651, 0.5066, 0.8589], ["O", 0.1188, 0.3967, 0.2681], ["O", 0.6455, 0.148, 0.5298], ["O", 0.3247, 0.7027, 0.911], ["O", 0.7439, 0.9203, 0.9703], ["O", 0.1503, 0.1222, 0.2343], ["O", 0.2277, 0.0626, 0.5044], ["O", 0.3752, 0.4983, 0.806], ["O", 0.2191, 0.6882, 0.6989], ["Ta", 0.9663, 0.7833, 0.5254], ["O", 0.7358, 0.3887, 0.4802], ["O", 0.3608, 0.7605, 0.1863], ["Ta", 0.784, 0.2235, 0.4936], ["Ta", 0.3507, 0.3383, 0.7728], ["O", 0.1994, 0.4844, 0.5323], ["O", 0.9514, 0.9843, 0.1766], ["O", 0.8989, 0.3935, 0.1921], ["Ta", 0.6, 0.1204, 0.1175], ["Ta", 0.1039, 0.9682, 0.253], ["O", 0.8493, 0.2689, 0.6427], ["Ta", 0.822, 0.9076, 0.1142], ["O", 0.0944, 0.0753, 0.9039], ["O", 0.7113, 0.946, 0.6543], ["Ta", 0.9919, 0.5009, 0.2577], ["O", 0.4775, 0.998, 0.1784], ["O", 0.1215, 0.8433, 0.8561], ["O", 0.5886, 0.9649, 0.8306], ["O", 0.6332, 0.7442, 0.7696], ["O", 0.4108, 0.6142, 0.5802], ["Ta", 0.7871, 0.5355, 0.5062], ["O", 0.3471, 0.3125, 0.1513], ["O", 0.2634, 0.9361, 0.2915], ["O", 0.0531, 0.9642, 0.4029], ["O", 0.7635, 0.7893, 0.2071], ["O", 0.686, 0.9531, 0.409], ["Ta", 0.2569, 0.5517, 0.9169], ["O", 0.0121, 0.9038, 0.6227], ["O", 0.2994, 0.1946, 0.8496], ["O", 0.1083, 0.6185, 0.955], ["Ta", 0.3258, 0.9548, 0.566], ["Ta", 0.8645, 0.3559, 0.7823], ["O", 0.722, 0.2236, 0.0963], ["O", 0.2882, 0.8138, 0.507], ["O", 0.6591, 0.5905, 0.6175], ["O", 0.8333, 0.4808, 0.6622], ["O", 0.9323, 0.6205, 0.1616], ["O", 0.2857, 0.2887, 0.3765], ["O", 0.656, 0.4112, 0.2255], ["Ta", 0.0603, 0.0999, 0.5251], ["O", 0.5305, 0.2215, 0.22], ["Ta", 0.4612, 0.0527, 0.8364], ["Al", 0.2205, 0.3362, 0.5044], ["O", 0.3597, 0.9451, 0.884], ["Ta", 0.509, 0.3833, 0.1689], ["O", 0.6398, 0.5216, 0.838], ["Ta", 0.7606, 0.6014, 0.7695], ["O", 0.8913, 0.9645, 0.8057], ["O", 0.0928, 0.6969, 0.4841], ["O", 0.505, 0.2971, 0.7925], ["Ta", 0.6999, 0.7921, 0.3572], ["O", 0.8658, 0.8152, 0.4071], ["O", 0.4163, 0.8133, 0.6989], ["Ta", 0.5326, 0.7055, 0.6384], ["O", 0.4386, 0.5161, 0.2342], ["O", 0.204, 0.3906, 0.8625], ["O", 0.7069, 0.0104, 0.1729], ["O", 0.7347, 0.3059, 0.8558], ["O", 0.8993, 0.1066, 0.4954], ["O", 0.9967, 0.29, 0.8511], ["O", 0.1399, 0.2648, 0.0625], ["Ta", 0.6036, 0.99, 0.5413], ["O", 0.4538, 0.9675, 0.4406], ["O", 0.5194, 0.1258, 0.9737], ["Ta", 0.1388, 0.2329, 0.9122], ["O", 0.4598, 0.037, 0.6549], ["O", 0.1377, 0.6044, 0.1986], ["O", 0.0662, 0.1104, 0.6844], ["O", 0.3082, 0.3061, 0.6253], ["O", 0.831, 0.7427, 0.8244], ["O", 0.9277, 0.8037, 0.0304], ["O", 0.0914, 0.2525, 0.4952], ["O", 0.8694, 0.6782, 0.5977]]}, "structure_after_r2scan": {"lattice_angstrom": [[11.51, -0.07, -0.059], [-0.07, 11.417, -0.593], [-0.059, -0.593, 11.816]], "sites_fractional": [["Al", 0.6043, 0.376, 0.8766], ["O", 0.5567, 0.3882, 0.0168], ["Ta", 0.0429, 0.979, 0.7745], ["O", 0.3154, 0.527, 0.0482], ["Ta", 0.3139, 0.6014, 0.2141], ["O", 0.922, 0.5163, 0.3979], ["O", 0.298, 0.5936, 0.3676], ["Ta", 0.2489, 0.6309, 0.5247], ["O", 0.1123, 0.8192, 0.1564], ["O", 0.8064, 0.23, 0.3379], ["O", 0.5632, 0.8132, 0.5431], ["Ta", 0.2629, 0.8153, 0.797], ["O", 0.5425, 0.7888, 0.3087], ["O", 0.2208, 0.9486, 0.7022], ["O", 0.7084, 0.6357, 0.4043], ["Ta", 0.0334, 0.6864, 0.0823], ["Ta", 0.4167, 0.8983, 0.2924], ["Ta", 0.2264, 0.271, 0.2282], ["Al", 0.7839, 0.2995, 0.2142], ["Ta", 0.7349, 0.8973, 0.8144], ["O", 0.8476, 0.5259, 0.8719], ["O", 0.1276, 0.3922, 0.2812], ["O", 0.6507, 0.1522, 0.5311], ["O", 0.311, 0.7094, 0.9027], ["O", 0.7472, 0.9337, 0.977], ["O", 0.151, 0.1171, 0.2107], ["O", 0.227, 0.0538, 0.5201], ["O", 0.3825, 0.4904, 0.8049], ["O", 0.2116, 0.6943, 0.6828], ["Ta", 0.9788, 0.7962, 0.4898], ["O", 0.7395, 0.3951, 0.4896], ["O", 0.348, 0.7543, 0.201], ["Ta", 0.7891, 0.2292, 0.494], ["Ta", 0.3513, 0.3283, 0.7661], ["O", 0.1982, 0.4772, 0.5298], ["O", 0.945, 0.978, 0.1805], ["O", 0.9146, 0.3705, 0.1834], ["Ta", 0.5957, 0.1075, 0.1326], ["Ta", 0.1027, 0.9677, 0.2494], ["O", 0.8637, 0.2894, 0.6387], ["Ta", 0.8131, 0.8988, 0.1163], ["O", 0.0866, 0.0825, 0.9074], ["O", 0.7069, 0.9555, 0.6644], ["Ta", 0.9973, 0.4916, 0.2578], ["O", 0.4725, 0.9908, 0.1905], ["O", 0.1048, 0.8488, 0.8437], ["O", 0.5871, 0.9852, 0.8408], ["O", 0.6174, 0.753, 0.7845], ["O", 0.4089, 0.6076, 0.5781], ["Ta", 0.7936, 0.5492, 0.5091], ["O", 0.3582, 0.3302, 0.1652], ["O", 0.2598, 0.9441, 0.2977], ["O", 0.0511, 0.9624, 0.3983], ["O", 0.7444, 0.7703, 0.1851], ["O", 0.6957, 0.9327, 0.4255], ["Ta", 0.2599, 0.5526, 0.9116], ["O", 0.0103, 0.922, 0.6073], ["O", 0.2948, 0.1916, 0.8435], ["O", 0.1045, 0.6027, 0.9531], ["Ta", 0.3292, 0.9511, 0.576], ["Ta", 0.8679, 0.3746, 0.7853], ["O", 0.7258, 0.1994, 0.1041], ["O", 0.3022, 0.8063, 0.4973], ["O", 0.6642, 0.6076, 0.6187], ["O", 0.8415, 0.5101, 0.6699], ["O", 0.9284, 0.6056, 0.1688], ["O", 0.2878, 0.2705, 0.373], ["O", 0.6768, 0.409, 0.2305], ["Ta", 0.0592, 0.0962, 0.5371], ["O", 0.5369, 0.2261, 0.2301], ["Ta", 0.4535, 0.0703, 0.8507], ["Al", 0.2253, 0.3263, 0.5012], ["O", 0.3506, 0.9574, 0.8853], ["Ta", 0.5286, 0.3876, 0.1688], ["O", 0.6213, 0.5161, 0.8286], ["Ta", 0.7428, 0.6088, 0.7778], ["O", 0.885, 0.9787, 0.8039], ["O", 0.1019, 0.6961, 0.4585], ["O", 0.5013, 0.2713, 0.8044], ["Ta", 0.7025, 0.7799, 0.3394], ["O", 0.8775, 0.801, 0.3679], ["O", 0.4044, 0.8198, 0.7035], ["Ta", 0.5238, 0.7129, 0.6439], ["O", 0.4673, 0.5351, 0.2195], ["O", 0.2036, 0.3882, 0.8449], ["O", 0.6997, 0.9975, 0.1943], ["O", 0.7383, 0.3093, 0.8421], ["O", 0.8976, 0.1049, 0.5007], ["O", 0.9909, 0.3103, 0.8649], ["O", 0.1548, 0.2812, 0.057], ["Ta", 0.6055, 0.9933, 0.5494], ["O", 0.4543, 0.9781, 0.4475], ["O", 0.5008, 0.128, 0.0002], ["Ta", 0.1338, 0.2403, 0.9084], ["O", 0.4631, 0.0376, 0.6642], ["O", 0.1396, 0.587, 0.1897], ["O", 0.0687, 0.1262, 0.6976], ["O", 0.3169, 0.2975, 0.6161], ["O", 0.8242, 0.7565, 0.8124], ["O", 0.9169, 0.7798, 0.0337], ["O", 0.0944, 0.2449, 0.5009], ["O", 0.8863, 0.6986, 0.5653]]}, "run_times": ["r²SCAN and HSE06 on the channel's crystal in our DFT code (4 atoms): 11 s on 16 vCPUs (Intel Xeon).", "melt, quench and vibrations of the glass with PET-MAD, 6 runs (102 atoms): 797 to 1,451 s each on 4 vCPUs (AMD EPYC, Intel Xeon).", "r²SCAN relaxation of the glass in our DFT code, 6 runs (102 atoms): 92 to 294 s each on 16 vCPUs (AMD EPYC).", "levels of the glass in our DFT code, once with HSE06 and twice with dielectric-dependent PBE0, 6 runs (102 atoms): 207 to 438 s each on 16 vCPUs (AMD EPYC, Intel Xeon).", "melt and quench of the insulator on the channel with PET-MAD, 10 runs (279 atoms): 1,148 to 1,778 s each on 16 vCPUs (AMD EPYC, Intel Xeon).", "r²SCAN relaxation of the stack in our DFT code, 10 runs (369 atoms): 401 to 1,709 s each on 16 vCPUs (AMD EPYC, Intel Xeon)."]}